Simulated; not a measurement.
{"formula": "TlPHSe3", "space_group": "C2/m", "property": "effective masses", "method": {"name": "r²SCAN+rVV10 without spin–orbit coupling or phonons, as the bare bands' conductivity masses, averaged over each edge's carriers at 300 K", "program": "The DFT code and BoltzTraP2 26.3.1", "known_error": "In our tests against HSE06 with spin–orbit coupling, r²SCAN's mean masses were 8% off for the electrons of 12 semiconductors and 13% off for the holes of nine, which were mostly too light."}, "notes": ["A carrier's mass is the harmonic mean over directions.", "The distance to the next band is the least at one k-point, among the states within 0.1 eV of the edge.", "Spin–orbit coupling on its heavy atoms can change the masses markedly.", "Coordinates of k are in the reciprocal axes of the conventional cell.", "The remaining notes are on the crystal's structure and ground state.", "Without spin–orbit coupling, a narrow gap in r²SCAN+rVV10 of a compound of Sb, Te, Hg or Tl can be too wide as well as too narrow."], "structure": {"cell": {"a": 12.255, "b": 7.271, "c": 6.881, "beta": 107.84}, "sites": [["Tl", "4i", 0.2055, 0, 0.7095], ["P", "4i", 0.4745, 0, 0.3272], ["H", "4g", 0, 0.2641, 0], ["Se", "4i", 0.2916, 0, 0.2039], ["Se", "8j", 0.0614, 0.2497, 0.2672]], "relaxed_in": "r²SCAN+rVV10", "starting_structure": "a calculated one from the Alexandria database"}, "values": {"electron_mass_mₑ": 0.33, "electron_masses_by_direction_mₑ": {"along b": 0.24, "along a": 0.26, "normal to the ab plane": 1.2}, "electron_density_of_states_mass_mₑ": 0.41, "effective_density_of_conduction_states_at_300_K_per_cm3": 6.5e+18, "conduction_bottom_at": "Γ", "distance_to_the_next_conduction_band_eV": 0.22, "hole_mass_mₑ": 0.94, "hole_masses_by_direction_mₑ": {"along a": 0.64, "along b": 0.67, "normal to the ab plane": 7.0}, "hole_density_of_states_mass_mₑ": 1.4, "effective_density_of_valence_states_at_300_K_per_cm3": 3.9e+19, "valence_top_at": "zone-boundary point k = (0, 0, 0.5)", "distance_to_the_next_valence_band_eV": 0.2}, "ground_state": {"method": "r²SCAN+rVV10", "program": "dft", "energy_above_hull_meV_per_atom": 13, "magnetic_order": "none"}, "run_times": {"this_property": ["r²SCAN+rVV10 single point with band energies, 6 runs (12 atoms, 48 k-points): from 6 s (bands at 55 k-points) to 16 s (bands at 320 k-points) on 16 vCPUs, summing to 76 s.", "BoltzTraP2, band interpolation and Boltzmann transport (12 atoms, 5 bands, 745 irreducible k-points): 23 s on 4 vCPUs (Intel Xeon).", "Together these used 22 vCPU-minutes."]}}